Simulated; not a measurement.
{"formula": "Ti6AlC4", "space_group": "Cmcm", "property": "orbital make-up of the electronic states", "method": {"name": "r²SCAN, with Löwdin's projections of the states", "program": "our DFT code", "known_error": "In our tests on 61 crystals, our DFT code and VASP agreed within 0.05 eV on a centre and 1 point on a share nine times in ten, but another choice of orbitals often changes a share by 10 to 60% of itself, and typically moves a centre by 0.1 eV, or by 0.3 for an early metal's d and 0.7 for a metal's p."}, "notes": ["Our DFT code projects the states on free atoms' orbitals, made orthogonal by Löwdin's method, and our own script averages over energy, so counts and shares are approximate.", "A shell's centre is the mean energy of the middle 80% of its filled states, over all its element's atoms, and its marks are the means around their 10% and 90% points. Its count includes its share of the bonds, so a formally empty shell has one too.", "Energies are from the Fermi level, and states are counted down to −17 eV. A shell may have gaps between its marks, so its centre is a mean and needn't be a level. Weight in a distant band can pull a mark far out, and the centre too.", "Densities of states are of both spins, and are converged to about 5%, except beside narrow peaks and in dips. Those at the Fermi level are averaged over about 0.1 eV, so beside a steep edge they take in its tail.", "The rest of the states lies in shells that aren't named, such as most elements' outer s, or in no orbital, as between the atoms. Most metals' empty p shells aren't projected on, so their neighbours' counts and shares take in part of that weight."], "values": {"filled_shells": {"Ti 3d": {"electrons_per_atom": 2.8, "centre_eV": -2.4, "lower_mark_eV": null, "upper_mark_eV": -0.5}, "Al 3p": {"electrons_per_atom": 2.5, "centre_eV": -2.09, "lower_mark_eV": -5.1, "upper_mark_eV": -0.8}, "C 2p": {"electrons_per_atom": 3.4, "centre_eV": -3.12, "lower_mark_eV": -4.7, "upper_mark_eV": -1.8}}, "states_at_the_fermi_level_per_eV_per_atom": 0.41, "mean_states_per_eV_per_atom_in_ranges_from_the_fermi_level": {"−1.5 to 0 eV": 0.47, "−0.3 to 0 eV": 0.38, "0 to 0.3 eV": 0.34, "0 to 1.5 eV": 0.41}, "shares_at_the_fermi_level_percent": {"Ti 3d": 85, "C 2p": 7, "Al 3p": 4, "the rest": 5}, "states_at_the_fermi_level_per_eV_per_atom_of_its_element": {"Ti 3d": 0.64, "Al 3p": 0.17, "C 2p": 0.077}}, "structure": {"cell": {"a": 3.117, "b": 10.381, "c": 16.431}, "sites": [["Ti", "4a", 0, 0, 0], ["Ti", "4c", 0, 0.1359, 0.25], ["Ti", "8f", 0, 0.2739, 0.5773], ["Ti", "8f", 0, 0.4653, 0.1458], ["Al", "4c", 0, 0.8397, 0.25], ["C", "8f", 0, 0.0906, 0.1209], ["C", "8f", 0, 0.361, 0.0396]], "relaxed_in": "r²SCAN", "starting_structure": "a calculated one from the Alexandria database"}, "ground_state": {"method": "r²SCAN", "program": "our DFT code", "energy_above_hull_meV_per_atom": 54, "magnetic_order": "none"}, "notes_on_the_results": {"notes": ["Part of Ti 3d lies far down, among the s bands, which pull its lower mark down to −6.7 eV, so that isn't given as a value.", "Within 1.5 eV of the Fermi level the density of states, per eV and atom and averaged over about 0.1 eV, is highest (0.81) at −1.10 eV. It stays above half of that from −1.33 to −0.88 eV. Within 1.5 eV of the Fermi level it is lowest (0.26) at +0.40 eV."]}, "run_times": {"this_property": ["Our DFT code, r²SCAN single point with density of states (22 atoms, 432 k-points, 1,936-point k-mesh for the density of states): 97 s on 16 vCPUs (AMD EPYC)."]}}